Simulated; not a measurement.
{"formula": "TmFeO3", "space_group": "Pnma", "property": "surface energy and band edges", "of": {"face": "(1 0 0)", "termination": "2 O, with Tm at 0.67 Å beneath it as cut"}, "method": {"name": "r²SCAN+U (U = 2.5 eV on Fe) on a slab, with HSE06 for the band edges that are marked so", "program": "our DFT code", "known_error": "Magnets with a gap are untested, and on ten faces of other crystals ionisation energies were on average 0.8 eV too low in r²SCAN and 0.4 eV off in HSE06, and up to 1.7 and 1.1 too low. No slab in those tests had a U."}, "notes": ["The slab was started in the crystal's magnetic order, and no other was tried at the face.", "The band edges are the crystal's own, and leave out the face's states in the gap.", "The moments are sizes, for each element's outermost atoms, however deep those lie. Each is within a sphere whose radius is about 0.4 of its atom's shortest bond, so a change in that bond at the face changes the value by that alone.", "The cut breaks 15.2 Tm–O (2.25 to 2.44 Å) and 10.1 Fe–O (2.03 Å) bonds per nm², for the two new faces together.", "With a U, the d or f electrons at a face may have several states, and no other was sought.", "The band edges leave out the 4f levels of Tm, which may really lie in the gap and set the ionisation energy or the affinity.", "The slab is bare and stoichiometric. A learned potential (PET-OMat) chose its cut and starting positions, from which r²SCAN+U relaxed it, with its middle held. A reconstruction may have been missed.", "The remaining notes are on the crystal's structure and ground state.", "Tm is calculated as trivalent, with its 4f electrons held in the core, so their moment and levels are left out. Its PAW file is pslibrary's, regenerated with an added f projector that was set by agreement with VASP.", "Tm's empty 4f level may really lie below the conduction band, and narrow the gap.", "In our tests on oxides, the gap in r²SCAN with a U missed measured ones by 0.5 eV on average, and was about as often too wide as too narrow.", "r²SCAN+U can choose the wrong magnetic order, or give one to a crystal that really has none."], "structure": {"cell": {"a": 5.558, "b": 7.574, "c": 5.207}, "sites": [["Tm", "4c", 0.0724, 0.25, 0.4781], ["Fe", "4a", 0, 0, 0], ["O", "4c", 0.4532, 0.25, 0.6227], ["O", "8d", 0.1934, 0.5626, 0.6898]], "relaxed_in": "r²SCAN+U (U = 2.5 eV on Fe)", "starting_structure": "a measured one from the Crystallography Open Database", "slab": {"atoms": 60, "thickness_A": 16.7, "surface_cell": {"a": 5.21, "b": 7.57, "gamma": 90.0}}}, "values": {"surface_energy_J_per_m2": 1.46, "ionisation_energy_eV": 6.29, "electron_affinity_eV": 3.58, "ionisation_energy_hse06_eV": 6.91, "electron_affinity_hse06_eV": 3.24, "gap_at_face_eV": 2.52, "filled_surface_states_above_valence_top_eV": 0.18, "tensile_surface_stress_averaged_over_directions_N_per_m": 0.9, "outer_atoms_move_out_from_slab_middle_A": {"O": -0.24}, "moment_within_spheres_of_topmost_atoms_μB": {"Fe": 3.77}, "their_moment_within_spheres_in_the_crystal_μB": {"Fe": 3.93}}, "ground_state": {"method": "r²SCAN+U", "program": "our DFT code", "energy_above_hull_meV_per_atom": 0, "magnetic_order_without_4f_moments": "antiferromagnetic"}, "run_times": {"this_property": ["The learned potential PET-OMat, first guess at the structure, which DFT may not use (20 atoms): 13 s on 4 vCPUs (AMD EPYC).", "The learned potential PET-OMat, screening and relaxations of candidate slabs, 4 runs: from 92 s (at most 96 atoms, 1 face) to 3.6 min (at most 96 atoms, 11 faces) on 16 vCPUs, summing to 9.9 min.", "Our DFT code, r²SCAN+U relaxation in a fixed cell, 8 runs (spin-polarised, cell with vacuum): from 39 s (40 atoms, 9 k-points, 6 steps) to 2.8 min (120 atoms, 6 k-points, 6 steps) on 16 vCPUs, summing to 12 min.", "Our DFT code, r²SCAN+U single point, 12 runs (spin-polarised, cell with vacuum): from 21 s (40 atoms, 6 k-points) to 1.9 min (120 atoms, 6 k-points) on 16 vCPUs, summing to 8.8 min.", "Our DFT code, r²SCAN+U single point, 3 runs (20 atoms, spin-polarised): from 47 s (60 k-points) to 59 s (54 k-points) on 4 vCPUs (Intel Xeon), summing to 2.6 min.", "Our DFT code, r²SCAN+U single point with band energies, 4 runs (spin-polarised, cell with vacuum): from 80 s (60 atoms, 12 k-points, bands at 22 k-points) to 5.9 min (120 atoms, 6 k-points, bands at 17 k-points) on 16 vCPUs, summing to 10 min.", "Our DFT code, r²SCAN+U single point with band energies (20 atoms, 32 k-points, bands at 1 k-point, spin-polarised): 35 s on 4 vCPUs (Intel Xeon).", "Our DFT code, HSE06 single point, 4 runs (spin-polarised): from 2.3 min (20 atoms, 32 k-points) to 32 min (40 atoms, 6 k-points, cell with vacuum) on 16 vCPUs (AMD EPYC), summing to 84 min.", "Our DFT code, HSE06 single point (80 atoms, 4 k-points, spin-polarised, cell with vacuum): 92 min on 32 vCPUs (Intel Xeon).", "Together these used 82 vCPU-hours.", "These runs were for 4 cuts of its faces together."]}}